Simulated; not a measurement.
{"formula": "MgFeP", "space_group": "Pnma", "property": "magnetic moments under pressure", "method": {"name": "r²SCAN, from cells of slightly less and more volume with the shape and atoms relaxed, at 0 K", "program": "dft", "known_error": "In our tests of r²SCAN on three strongly magnetic metals, the net moment's fall with pressure was within 12% of the measured one in two of them, but three times too small in YFe₂, and in 29 crystals whose d ln m/d ln V was 1 or more, another meta-GGA found no magnetic order in half, and typically differed by a factor of two in the rest."}, "notes": ["The remaining notes are on the crystal's structure and ground state.", "r²SCAN puts the magnetic metals Cr, Fe and Co too low in energy beside many of their compounds, so one that has been made can seem unstable, most of all where that element is among its competing phases.", "r²SCAN can give a metal moments that are too large, or that the real one lacks, and can choose the wrong order."], "caution": "The crystal's structure or ground state is in some doubt; see the notes after the results.", "structure": {"cell": {"a": 6.497, "b": 3.694, "c": 7.144}, "sites": [["Mg", "4c", 0.0343, 0.25, 0.1736], ["Fe", "4c", 0.1172, 0.25, 0.5554], ["P", "4c", 0.2586, 0.25, 0.8693]], "relaxed_in": "r²SCAN", "starting_structure": "a calculated one from the Open Quantum Materials Database"}, "values": {"log_moment_slope_with_log_volume": 0.89, "hydrostatic_bulk_modulus_GPa": 92.1}, "ground_state": {"method": "r²SCAN", "program": "dft", "energy_above_hull_meV_per_atom": 103, "magnetic_order": "antiferromagnetic"}, "notes_on_the_results": {"notes": ["With 2% less and more volume (steps of 0.02 in ln V), and the shape and atoms relaxed, in the same magnetic order, the pressure changes by +1.90 and −1.78 GPa, which is a bulk modulus of 92.1 GPa. Each 1% of volume changes a by 0.37%, b by 0.32% and c by 0.31%.", "The integral of the spin density's size, which is 0.99 μB per atom, changes by −1.87% when squeezed and by +1.69% when stretched, so d ln m/d ln V is 0.89.", "The remaining notes are on the crystal's structure and ground state.", "Another structure of this formula, one from OQMD in space group P4/nmm, lies 56 meV per atom below the crystal."]}, "run_times": {"this_property": ["r²SCAN relaxation in a fixed cell, 6 runs (12 atoms, 500 k-points, spin-polarised): from 23 s (2 steps) to 1.9 min (4 steps) on 16 vCPUs (Intel Xeon), summing to 5.5 min."]}}